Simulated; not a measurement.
{"formula": "Ca2LaNi4In2", "space_group": "C2/m", "property": "plasma frequency and Fermi velocity", "method": {"name": "r²SCAN", "program": "The DFT code and BoltzTraP2 26.3.1", "known_error": "In our tests on 28 metals, its plasma frequencies missed the measured ones by 13% in the median and were mostly too high, most of all in the magnets Fe and FeSn, at 1.7 and 2.6 times the measured."}, "notes": ["BoltzTraP2 interpolated the bands from 2393 irreducible k-points. The sums over the Fermi surface are at 300 K, without spin–orbit coupling. The plasma frequency is Drude's, unscreened. All electrons are taken to have one mean free path λ, which isn't calculated. Correlations that make electrons heavier are left out."], "structure": {"cell": {"a": 10.064, "b": 4.379, "c": 8.434, "beta": 97.6}, "sites": [["Ca", "4i", 0.3687, 0, 0.6128], ["La", "2a", 0, 0, 0], ["Ni", "4i", 0.0754, 0, 0.6295], ["Ni", "4i", 0.2547, 0, 0.9192], ["In", "4i", 0.325, 0, 0.2276]], "relaxed_in": "r²SCAN", "starting_structure": "a calculated one from the Open Quantum Materials Database"}, "values": {"plasma_frequency_eV": 3.53, "rms_fermi_velocity_1e5_m_per_s": 4.04, "resistivity_times_mean_free_path_1e-16_ohm_m2": 17.1, "lowest_plasma_frequency_eV": 2.48, "highest_plasma_frequency_eV": 4.56, "resistivity_times_mean_free_path_along_best_axis_1e-16_ohm_m2": 11.0, "resistivity_times_mean_free_path_along_worst_axis_1e-16_ohm_m2": 29.8}, "ground_state": {"method": "r²SCAN", "program": "dft", "energy_above_hull_meV_per_atom": 95, "magnetic_order": "none"}, "notes_on_the_results": {"notes": ["The plasma frequency is 4.56 eV along b, 3.23 at 14° from [101] and 2.48 at 4° from [10−1], with a root mean square of 3.53. On their own k-mesh, these sums have 0.60 states per eV and atom at the Fermi level.", "The resistivity times λ is 11.0 × 10⁻¹⁶ Ω m² along b, 19.6 at 11° from [101] and 29.8 along [10−1], with a harmonic mean of 17.1."]}, "run_times": {"this_property": ["r²SCAN single point with band energies, 8 runs (9 atoms, 240 k-points): from 12 s (bands at 124 k-points) to 39 s (bands at 1,196 k-points) on 16 vCPUs, summing to 3.1 min.", "BoltzTraP2, band interpolation and Boltzmann transport, 4 runs (9 atoms, 7 bands): from 4 s (124 irreducible k-points) to 27 s (2,393 irreducible k-points) on 4 vCPUs (AMD EPYC), summing to 42 s.", "Together these used 52 vCPU-minutes."]}}